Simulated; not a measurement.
{"pair": "Ar–Ru", "atomic_numbers": [18, 44], "series": ["Short-range repulsion between Ar and another atom", "Short-range repulsion between Ru and another atom"], "about": "The energy of two neutral atoms as they're pushed together, over that of the separate atoms in the same method. It sets how an ion scatters and slows in plasma etching, sputtering and implantation. Each value is that of the lowest electronic state found with the nuclei at rest. A real collision can be too fast to stay in that state, and can eject electrons, and in a solid the neighbours change the last few eV.", "method": "All-electron calculations in PySCF, spin-unrestricted, with scalar relativity (spin-free X2C), Gaussian nuclei, density fitting and no spin–orbit coupling. The basis is Dyall's uncontracted all-electron triple-zeta one, to which we added even-tempered diffuse functions, and d and f functions in its gaps. It has no counterpoise correction. Of the functionals, r²SCAN is the main one, and only ωB97M-V has a term for dispersion.", "search": "At each distance r²SCAN searched the spins and the numbers of filled σ, π, δ and φ orbitals, in the like double-zeta basis, with real orbitals and the symmetry C2v. It moved one electron at a time, tried the neighbouring distances' configurations and orbitals, and tried opposite spins on the two atoms. The other methods ranked up to twelve of its configurations within 2 eV of its lowest, in that basis. Its own lowest few and each of theirs were then run in the triple-zeta basis, where each method gives its lowest. They all start from r²SCAN's orbitals, so they can miss a state that it puts higher or lacks, as where Hartree–Fock would part the two spins further, or slide into another of the same symmetry. No solution's stability was tested, so one may be a saddle point, and too high. For each free atom, up to eight within 2 eV were run in every method. A d-block atom was also run from every high-spin filling of its s and d orbitals, and of their hybrids. Under about 100 eV, Hartree–Fock then made a like search of its own for the pair, and gives the lower of its two results. MP2 and CCSD(T) weren't run on that search's states.", "correlated_methods": "CCSD(T) is unrestricted MP2 in the triple-zeta basis, plus the difference between CCSD(T) and MP2 in the double-zeta one, without its highest empty orbitals. For the pair it's the lowest over the configurations that are lowest in r²SCAN, ωB97M-V or MP2. A run with an amplitude over 0.6 has broken down, and isn't counted, for the pair or for an atom. CCSD(T) also needs the same Hartree–Fock determinant in both bases. So under 100 eV it isn't given where a jump in the difference between their MP2 correlation energies suggests otherwise, as at about 0.2% of points. MP2 and CCSD(T) correlate the outer 24 of the 62 electrons, and are given only at distances where a gap still lies between those and the rest. In MP2 tests of four heavy pairs that freeze shallow shells, that raised the repulsion by up to 4% at 20 to 110 eV, and by up to 16% at a few eV.", "formulas": "ZBL, Kr–C and Molière aren't calculations of this pair. They're the general screened Coulomb formulas that simulators of sputtering and implantation use, with the last two on Firsov's screening length, as in SDTrimSP's manual (Mutzke et al., report IPP 2019-02).", "numerical_checks": "A sample of 89 pairs was searched again, about twice as widely. Atoms with open d shells are the hardest to search, and there is one such atom in 39 of those pairs, and two in 14. Of the sample's 1845 distances, the second search was over 0.05 eV lower at 5 (at worst by 0.08 eV, for Mg–La at 2.2 Å, or 4% of its energy of 2.11 eV), and the first at 4 (at worst by 0.12 eV, for Br–Zr at 2 Å, or 7.1% of its energy of -1.67 eV). At 24 test geometries of 12 pairs, a much finer grid, exact integrals on the same density, and dropping fewer nearly dependent functions each moved r²SCAN's repulsion by at most 0.004 eV, and at most 0.7%.", "lab_check": "This sort of pair hasn't been checked against measurements, which we have only for pairs of noble gases. Pairs of noble gases missed our check against 26 curves of 14 pairs, which were fitted to the scattering of fast beams between 1954 and 1974, and mostly come from one review (Leonas, Sov. Phys. Usp. 15, 266 (1973)). At the middles of those curves, from 0.4 to 78 eV, r²SCAN's closest approach is off by a mean 5.4% (the mark was 5%, the signed mean is +3.7% and the worst 13%), CCSD(T)'s by 5.4% and the ZBL formula's by 9.7%. In its changes between pairs, of a mean 0.61 Å, r²SCAN is off by 21% (the mark was a third), with the right sign in 219 of the 222 over 0.1 Å.", "doubts": ["Some of these results are doubtful; see the notes after them."], "free_atoms_in_r²SCAN": {"Ar": {"spin": 0, "highest_filled_level_eV": -10.71}, "Ru": {"spin": 4, "highest_filled_level_eV": -4.29}}, "energies_eV": [{"distance_Å": 0.25, "r²SCAN": 8451.2, "LDA": 8430.6, "PBE0": 8447.2, "ωB97M-V": 8451.8, "Hartree–Fock": 8462.7, "ZBL": 8482.5, "Kr–C": 8383.0, "Molière": 8358.9}, {"distance_Å": 0.3, "r²SCAN": 5605.8, "LDA": 5587.8, "PBE0": 5602.8, "ωB97M-V": 5606.8, "Hartree–Fock": 5617.3, "MP2": 5612.8, "CCSD(T)": 5613.7, "ZBL": 5517.2, "Kr–C": 5493.9, "Molière": 5662.9}, {"distance_Å": 0.35, "r²SCAN": 3888.4, "LDA": 3873.5, "PBE0": 3886.1, "ωB97M-V": 3889.0, "Hartree–Fock": 3899.0, "MP2": 3895.1, "CCSD(T)": 3895.6, "ZBL": 3744.3, "Kr–C": 3748.7, "Molière": 4015.5}, {"distance_Å": 0.4, "r²SCAN": 2701.1, "LDA": 2689.1, "PBE0": 2699.3, "ωB97M-V": 2701.2, "Hartree–Fock": 2708.1, "MP2": 2703.9, "CCSD(T)": 2704.6, "ZBL": 2627.1, "Kr–C": 2637.7, "Molière": 2940.8}, {"distance_Å": 0.45, "r²SCAN": 1934.1, "LDA": 1924.0, "PBE0": 1932.9, "ωB97M-V": 1934.2, "Hartree–Fock": 1940.5, "MP2": 1935.7, "CCSD(T)": 1936.7, "ZBL": 1893.1, "Kr–C": 1902.1, "Molière": 2204.5}, {"distance_Å": 0.5, "r²SCAN": 1425.2, "LDA": 1416.5, "PBE0": 1424.4, "ωB97M-V": 1425.4, "Hartree–Fock": 1431.2, "MP2": 1426.3, "CCSD(T)": 1427.4, "ZBL": 1394.5, "Kr–C": 1399.9, "Molière": 1681.5}, {"distance_Å": 0.6, "r²SCAN": 822.4, "LDA": 815.2, "PBE0": 821.8, "ωB97M-V": 822.6, "Hartree–Fock": 827.9, "MP2": 823.3, "CCSD(T)": 824.3, "ZBL": 796.7, "Kr–C": 796.6, "Molière": 1014.6}, {"distance_Å": 0.7, "r²SCAN": 499.5, "LDA": 493.6, "PBE0": 499.1, "ωB97M-V": 499.7, "Hartree–Fock": 505.0, "MP2": 500.1, "CCSD(T)": 501.2, "ZBL": 479.6, "Kr–C": 477.3, "Molière": 633.0}, {"distance_Å": 0.8, "r²SCAN": 302.4, "LDA": 297.3, "PBE0": 302.2, "ωB97M-V": 302.7, "Hartree–Fock": 308.5, "MP2": 302.2, "CCSD(T)": 303.7, "ZBL": 300.1, "Kr–C": 297.3, "Molière": 403.9}, {"distance_Å": 0.9, "r²SCAN": 183.0, "LDA": 178.8, "PBE0": 182.8, "ωB97M-V": 183.1, "Hartree–Fock": 188.3, "MP2": 182.4, "CCSD(T)": 183.9, "ZBL": 193.5, "Kr–C": 190.7, "Molière": 262.1}, {"distance_Å": 1.0, "r²SCAN": 114.4, "LDA": 110.8, "PBE0": 114.2, "ωB97M-V": 114.4, "Hartree–Fock": 119.2, "MP2": 113.8, "CCSD(T)": 115.0, "ZBL": 127.8, "Kr–C": 125.2, "Molière": 172.2}, {"distance_Å": 1.1, "r²SCAN": 73.24, "LDA": 70.06, "PBE0": 73.33, "ωB97M-V": 73.88, "Hartree–Fock": 78.51, "MP2": 72.74, "CCSD(T)": 74.12, "ZBL": 86.19, "Kr–C": 83.58, "Molière": 114.3}, {"distance_Å": 1.2, "r²SCAN": 47.79, "LDA": 44.89, "PBE0": 47.9, "ωB97M-V": 48.38, "Hartree–Fock": 53.05, "MP2": 46.97, "CCSD(T)": 48.43, "ZBL": 59.2, "Kr–C": 56.57, "Molière": 76.53}, {"distance_Å": 1.3, "r²SCAN": 31.71, "LDA": 29.04, "PBE0": 31.82, "ωB97M-V": 32.21, "Hartree–Fock": 36.67, "MP2": 30.94, "CCSD(T)": 32.23, "ZBL": 41.33, "Kr–C": 38.7, "Molière": 51.59}, {"distance_Å": 1.4, "r²SCAN": 21.23, "LDA": 18.78, "PBE0": 21.34, "ωB97M-V": 21.62, "Hartree–Fock": 25.78, "MP2": 20.55, "CCSD(T)": 21.65, "ZBL": 29.3, "Kr–C": 26.7, "Molière": 34.98}, {"distance_Å": 1.5, "r²SCAN": 14.29, "LDA": 12.06, "PBE0": 14.38, "ωB97M-V": 14.55, "Hartree–Fock": 18.23, "MP2": 13.7, "CCSD(T)": 14.6, "ZBL": 21.05, "Kr–C": 18.55, "Molière": 23.84}, {"distance_Å": 1.6, "r²SCAN": 9.441, "LDA": 7.599, "PBE0": 9.55, "ωB97M-V": 9.585, "Hartree–Fock": 12.89, "MP2": 9.04, "CCSD(T)": 9.76, "ZBL": 15.32, "Kr–C": 12.96, "Molière": 16.32}, {"distance_Å": 1.8, "r²SCAN": 4.116, "LDA": 2.648, "PBE0": 4.209, "ωB97M-V": 4.055, "Hartree–Fock": 6.702, "MP2": 4.016, "CCSD(T)": 4.312, "ZBL": 8.401, "Kr–C": 6.413, "Molière": 7.739}, {"distance_Å": 2.0, "r²SCAN": 1.973, "LDA": 0.724, "PBE0": 2.053, "ωB97M-V": 1.755, "Hartree–Fock": 3.424, "MP2": 1.681, "CCSD(T)": 2.009, "ZBL": 4.789, "Kr–C": 3.218, "Molière": 3.714}, {"distance_Å": 2.2, "r²SCAN": 1.104, "LDA": 0.17, "PBE0": 1.216, "ωB97M-V": 0.891, "Hartree–Fock": 1.804, "MP2": 0.912, "CCSD(T)": 1.169, "ZBL": 2.818, "Kr–C": 1.633, "Molière": 1.801}, {"distance_Å": 2.4, "r²SCAN": 0.517, "LDA": 0.143, "PBE0": 0.615, "ωB97M-V": 0.549, "Hartree–Fock": 1.016, "MP2": 0.566, "CCSD(T)": 0.58, "ZBL": 1.7, "Kr–C": 0.836, "Molière": 0.88}, {"distance_Å": 2.6, "r²SCAN": 0.246, "LDA": -0.024, "PBE0": 0.327, "ωB97M-V": 0.259, "Hartree–Fock": 0.613, "MP2": 0.29, "CCSD(T)": 0.292, "ZBL": 1.047, "Kr–C": 0.431, "Molière": 0.433}, {"distance_Å": 2.8, "r²SCAN": 0.116, "LDA": -0.082, "PBE0": 0.179, "ωB97M-V": 0.122, "Hartree–Fock": 0.39, "MP2": 0.149, "CCSD(T)": 0.15, "ZBL": 0.654, "Kr–C": 0.223, "Molière": 0.215}, {"distance_Å": 3.0, "r²SCAN": 0.05, "LDA": -0.095, "PBE0": 0.099, "ωB97M-V": 0.055, "Hartree–Fock": 0.255, "MP2": 0.072, "CCSD(T)": 0.074, "ZBL": 0.414, "Kr–C": 0.116, "Molière": 0.107}, {"distance_Å": 3.25, "r²SCAN": 0.011, "LDA": -0.088, "PBE0": 0.045, "ωB97M-V": 0.018, "Hartree–Fock": 0.153, "MP2": 0.019, "CCSD(T)": 0.024, "ZBL": 0.236, "Kr–C": 0.052, "Molière": 0.045}], "closest_approach": {"about": "The turning point of a head-on collision with that energy in the centre-of-mass frame, by interpolating each method's energies.", "values": [{"energy_eV": 1, "distance_Å": {"r²SCAN": 2.229, "LDA": 1.951, "PBE0": 2.261, "ωB97M-V": 2.161, "Hartree–Fock": 2.406, "MP2": 2.166, "CCSD(T)": 2.248, "ZBL": 2.619, "Kr–C": 2.346, "Molière": 2.364}, "formulas'_errors_in_%_of_r²SCAN's_distance": {"ZBL": 17.5, "Kr–C": 5.3, "Molière": 6.1}, "of_the_methods_but_Hartree–Fock": {"spread_in_%_of_r²SCAN's_distance": 13.9, "against_ZBL": "all stop the atoms closer together"}}, {"energy_eV": 3, "distance_Å": {"r²SCAN": 1.882, "LDA": 1.778, "PBE0": 1.889, "ωB97M-V": 1.87, "Hartree–Fock": 2.04, "MP2": 1.865, "CCSD(T)": 1.89, "ZBL": 2.176, "Kr–C": 2.021, "Molière": 2.059}, "formulas'_errors_in_%_of_r²SCAN's_distance": {"ZBL": 15.6, "Kr–C": 7.4, "Molière": 9.4}, "of_the_methods_but_Hartree–Fock": {"spread_in_%_of_r²SCAN's_distance": 6.0, "against_ZBL": "all stop the atoms closer together"}}, {"energy_eV": 10, "distance_Å": {"r²SCAN": 1.586, "LDA": 1.542, "PBE0": 1.589, "ωB97M-V": 1.59, "Hartree–Fock": 1.677, "MP2": 1.576, "CCSD(T)": 1.594, "ZBL": 1.741, "Kr–C": 1.673, "Molière": 1.731}, "formulas'_errors_in_%_of_r²SCAN's_distance": {"ZBL": 9.7, "Kr–C": 5.5, "Molière": 9.1}, "of_the_methods_but_Hartree–Fock": {"spread_in_%_of_r²SCAN's_distance": 3.3, "against_ZBL": "all stop the atoms closer together"}}, {"energy_eV": 30, "distance_Å": {"r²SCAN": 1.314, "LDA": 1.293, "PBE0": 1.315, "ωB97M-V": 1.318, "Hartree–Fock": 1.357, "MP2": 1.307, "CCSD(T)": 1.318, "ZBL": 1.393, "Kr–C": 1.368, "Molière": 1.44}, "formulas'_errors_in_%_of_r²SCAN's_distance": {"ZBL": 6.0, "Kr–C": 4.2, "Molière": 9.6}, "of_the_methods_but_Hartree–Fock": {"spread_in_%_of_r²SCAN's_distance": 1.9, "against_ZBL": "all stop the atoms closer together"}}, {"energy_eV": 100, "distance_Å": {"r²SCAN": 1.03, "LDA": 1.022, "PBE0": 1.029, "ωB97M-V": 1.03, "Hartree–Fock": 1.041, "MP2": 1.028, "CCSD(T)": 1.031, "ZBL": 1.062, "Kr–C": 1.055, "Molière": 1.133}, "formulas'_errors_in_%_of_r²SCAN's_distance": {"ZBL": 3.1, "Kr–C": 2.5, "Molière": 10.1}, "of_the_methods_but_Hartree–Fock": {"spread_in_%_of_r²SCAN's_distance": 0.9, "against_ZBL": "all stop the atoms closer together"}}, {"energy_eV": 300, "distance_Å": {"r²SCAN": 0.802, "LDA": 0.798, "PBE0": 0.801, "ωB97M-V": 0.802, "Hartree–Fock": 0.806, "MP2": 0.801, "CCSD(T)": 0.802, "ZBL": 0.8, "Kr–C": 0.798, "Molière": 0.868}, "formulas'_errors_in_%_of_r²SCAN's_distance": {"ZBL": -0.2, "Kr–C": -0.4, "Molière": 8.3}, "of_the_methods_but_Hartree–Fock": {"spread_in_%_of_r²SCAN's_distance": 0.5, "against_ZBL": "they disagree on the sign"}}, {"energy_eV": 1000, "distance_Å": {"r²SCAN": 0.563, "LDA": 0.562, "PBE0": 0.563, "ωB97M-V": 0.563, "Hartree–Fock": 0.564, "MP2": 0.563, "CCSD(T)": 0.563, "ZBL": 0.558, "Kr–C": 0.558, "Molière": 0.603}, "formulas'_errors_in_%_of_r²SCAN's_distance": {"ZBL": -0.9, "Kr–C": -0.8, "Molière": 7.1}, "of_the_methods_but_Hartree–Fock": {"spread_in_%_of_r²SCAN's_distance": 0.3, "against_ZBL": "all stop the atoms farther apart"}}, {"energy_eV": 3000, "distance_Å": {"r²SCAN": 0.3853, "LDA": 0.3847, "PBE0": 0.3852, "ωB97M-V": 0.3853, "Hartree–Fock": 0.3856, "MP2": 0.3854, "CCSD(T)": 0.3855, "ZBL": 0.3808, "Kr–C": 0.3812, "Molière": 0.3967}, "formulas'_errors_in_%_of_r²SCAN's_distance": {"ZBL": -1.2, "Kr–C": -1.0, "Molière": 3.0}, "of_the_methods_but_Hartree–Fock": {"spread_in_%_of_r²SCAN's_distance": 0.2, "against_ZBL": "all stop the atoms farther apart"}}]}, "momentum_transfer_cross_section": {"about": "The classical scattering integral of 1 − cos θ over the impact area, at that energy in the centre-of-mass frame, by our own quadrature. A calculated curve counts only where it's positive, so the pair's attraction is left out. The nuclear stopping is the energy that the moving atom loses to one at rest, integrated over the impact area, and so is that area times half its loss in a head-on collision. It's for the elements' mean masses, and leaves out electronic stopping.", "values": [{"energy_eV": 100, "area_Å²": {"r²SCAN": 3.87, "LDA": 3.81, "PBE0": 3.87, "ωB97M-V": 3.89, "Hartree–Fock": 4.0, "MP2": 3.85, "CCSD(T)": 3.89, "ZBL": 4.18, "Kr–C": 4.12, "Molière": 4.68}, "formulas'_errors_in_%_of_r²SCAN's_area": {"ZBL": 8.1, "Kr–C": 6.5, "Molière": 21.1}, "nuclear_stopping": {"Ar on Ru": {"energy_in_the_laboratory_eV": 140, "eV_Å²": {"r²SCAN": 219.0, "ZBL": 237.0}}, "Ru on Ar": {"energy_in_the_laboratory_eV": 353, "eV_Å²": {"r²SCAN": 554.0, "ZBL": 600.0}}}}, {"energy_eV": 300, "area_Å²": {"r²SCAN": 2.39, "LDA": 2.37, "PBE0": 2.39, "ωB97M-V": 2.39, "Hartree–Fock": 2.42, "MP2": 2.39, "CCSD(T)": 2.4, "ZBL": 2.45, "Kr–C": 2.44, "Molière": 2.86}, "formulas'_errors_in_%_of_r²SCAN's_area": {"ZBL": 2.4, "Kr–C": 1.9, "Molière": 19.7}, "nuclear_stopping": {"Ar on Ru": {"energy_in_the_laboratory_eV": 419, "eV_Å²": {"r²SCAN": 406.0, "ZBL": 416.0}}, "Ru on Ar": {"energy_in_the_laboratory_eV": 1059, "eV_Å²": {"r²SCAN": 1030.0, "ZBL": 1050.0}}}}, {"energy_eV": 1000, "area_Å²": {"r²SCAN": 1.27, "LDA": 1.27, "PBE0": 1.27, "ωB97M-V": 1.27, "Hartree–Fock": 1.28, "MP2": 1.27, "CCSD(T)": 1.28, "ZBL": 1.24, "Kr–C": 1.24, "Molière": 1.47}, "formulas'_errors_in_%_of_r²SCAN's_area": {"ZBL": -2.3, "Kr–C": -2.3, "Molière": 15.6}, "nuclear_stopping": {"Ar on Ru": {"energy_in_the_laboratory_eV": 1395, "eV_Å²": {"r²SCAN": 721.0, "ZBL": 705.0}}, "Ru on Ar": {"energy_in_the_laboratory_eV": 3530, "eV_Å²": {"r²SCAN": 1830.0, "ZBL": 1780.0}}}}, {"energy_eV": 3000, "area_Å²": {"r²SCAN": 0.62, "LDA": 0.618, "PBE0": 0.62, "ωB97M-V": 0.62, "Hartree–Fock": 0.621, "MP2": 0.621, "CCSD(T)": 0.621, "ZBL": 0.608, "Kr–C": 0.61, "Molière": 0.689}, "formulas'_errors_in_%_of_r²SCAN's_area": {"ZBL": -2.0, "Kr–C": -1.7, "Molière": 11.0}, "nuclear_stopping": {"Ar on Ru": {"energy_in_the_laboratory_eV": 4186, "eV_Å²": {"r²SCAN": 1050.0, "ZBL": 1030.0}}, "Ru on Ar": {"energy_in_the_laboratory_eV": 10590, "eV_Å²": {"r²SCAN": 2670.0, "ZBL": 2610.0}}}}]}, "electronic_states": {"about": "In r²SCAN. The screening is the energy as a share of the bare nuclei's repulsion. The spin is the excess of electrons with one spin over those with the other, or 2S. Where S² is well over S(S + 1), the determinant mixes several spin states, and its spin needn't be the true ground state's. Other methods' spins are given where their lowest configuration's differs. A dipole is positive if the second atom's end is. The next configuration's energy is over the lowest's, and is given only where one that was run lies within 1 eV. It has to differ in its numbers of σ, π, δ or φ electrons, or of doubly filled orbitals.", "values": [{"distance_Å": 0.25, "screening": 0.185, "electrons": "24 σ, 26 π, 12 δ", "spin": 2, "S²": 2.07, "highest_filled_level_eV": -5.63, "dipole_D": -0.41, "next_configuration_eV": 0.8, "starts_tried": 25}, {"distance_Å": 0.3, "screening": 0.147, "electrons": "25 σ, 27 π, 10 δ", "spin": 4, "S²": 6.01, "highest_filled_level_eV": -4.89, "dipole_D": -0.06, "next_configuration_eV": 0.08, "starts_tried": 24}, {"distance_Å": 0.35, "screening": 0.119, "electrons": "26 σ, 27 π, 9 δ", "spin": 2, "S²": 2.36, "highest_filled_level_eV": -5.68, "dipole_D": -0.68, "starts_tried": 21}, {"distance_Å": 0.4, "screening": 0.0947, "electrons": "27 σ, 27 π, 8 δ", "spin": 2, "S²": 2.03, "highest_filled_level_eV": -5.41, "dipole_D": -2.23, "spin_in_other_methods": {"LDA": 0, "PBE0": 0, "ωB97M-V": 0, "MP2": 0, "CCSD(T)": 0}, "next_configuration_eV": 0.03, "starts_tried": 14}, {"distance_Å": 0.45, "screening": 0.0763, "electrons": "26 σ, 28 π, 8 δ", "spin": 0, "S²": 0.0, "highest_filled_level_eV": -6.03, "dipole_D": 0.53, "starts_tried": 9}, {"distance_Å": 0.5, "screening": 0.0625, "electrons": "26 σ, 28 π, 8 δ", "spin": 0, "S²": 0.0, "highest_filled_level_eV": -6.08, "dipole_D": 0.35, "starts_tried": 7}, {"distance_Å": 0.6, "screening": 0.0433, "electrons": "26 σ, 28 π, 8 δ", "spin": 0, "S²": 0.0, "highest_filled_level_eV": -5.53, "dipole_D": -0.04, "starts_tried": 6}, {"distance_Å": 0.7, "screening": 0.0307, "electrons": "26 σ, 28 π, 8 δ", "spin": 0, "S²": 0.0, "highest_filled_level_eV": -5.84, "dipole_D": 1.66, "starts_tried": 7}, {"distance_Å": 0.8, "screening": 0.0212, "electrons": "26 σ, 28 π, 8 δ", "spin": 0, "S²": 0.0, "highest_filled_level_eV": -5.55, "dipole_D": 4.08, "starts_tried": 7}, {"distance_Å": 0.9, "screening": 0.0144, "electrons": "26 σ, 28 π, 8 δ", "spin": 0, "S²": 0.0, "highest_filled_level_eV": -5.09, "dipole_D": 3.39, "next_configuration_eV": 0.94, "starts_tried": 8}, {"distance_Å": 1.0, "screening": 0.01, "electrons": "27 σ, 27 π, 8 δ", "spin": 2, "S²": 2.01, "highest_filled_level_eV": -4.84, "dipole_D": 0.91, "spin_in_other_methods": {"LDA": 0, "PBE0": 0, "ωB97M-V": 0, "Hartree–Fock": 0, "MP2": 0, "CCSD(T)": 0}, "next_configuration_eV": 0.07, "starts_tried": 13}, {"distance_Å": 1.1, "screening": 0.00706, "electrons": "28 σ, 26 π, 8 δ", "spin": 2, "S²": 2.01, "highest_filled_level_eV": -4.92, "dipole_D": 0.62, "next_configuration_eV": 0.29, "starts_tried": 17}, {"distance_Å": 1.2, "screening": 0.00503, "electrons": "28 σ, 26 π, 8 δ", "spin": 2, "S²": 2.01, "highest_filled_level_eV": -5.21, "dipole_D": 0.96, "next_configuration_eV": 0.85, "starts_tried": 16}, {"distance_Å": 1.3, "screening": 0.00361, "electrons": "28 σ, 26 π, 8 δ", "spin": 2, "S²": 2.01, "highest_filled_level_eV": -5.2, "dipole_D": 0.94, "next_configuration_eV": 0.92, "starts_tried": 19}, {"distance_Å": 1.4, "screening": 0.00261, "electrons": "28 σ, 26 π, 8 δ", "spin": 2, "S²": 2.01, "highest_filled_level_eV": -4.6, "dipole_D": 0.77, "next_configuration_eV": 0.47, "starts_tried": 18}, {"distance_Å": 1.5, "screening": 0.00188, "electrons": "28 σ, 26 π, 8 δ", "spin": 2, "S²": 2.01, "highest_filled_level_eV": -4.16, "dipole_D": 0.58, "next_configuration_eV": 0.05, "starts_tried": 19}, {"distance_Å": 1.6, "screening": 0.00132, "electrons": "28 σ, 27 π, 7 δ", "spin": 2, "S²": 2.01, "highest_filled_level_eV": -4.26, "dipole_D": 0.58, "next_configuration_eV": 0.24, "starts_tried": 23}, {"distance_Å": 1.8, "screening": 0.00065, "electrons": "28 σ, 27 π, 7 δ", "spin": 2, "S²": 2.01, "highest_filled_level_eV": -4.05, "dipole_D": 0.16, "spin_in_other_methods": {"Hartree–Fock": 4}, "next_configuration_eV": 0.22, "starts_tried": 23}, {"distance_Å": 2.0, "screening": 0.000346, "electrons": "28 σ, 27 π, 7 δ", "spin": 2, "S²": 2.01, "highest_filled_level_eV": -3.75, "dipole_D": -0.15, "spin_in_other_methods": {"Hartree–Fock": 4}, "next_configuration_eV": 0.09, "starts_tried": 24}, {"distance_Å": 2.2, "screening": 0.000213, "electrons": "28 σ, 27 π, 7 δ", "spin": 4, "S²": 6.01, "highest_filled_level_eV": -3.91, "dipole_D": -2.92, "spin_in_other_methods": {"LDA": 2, "ωB97M-V": 2, "MP2": 2, "CCSD(T)": 2}, "next_configuration_eV": 0.11, "starts_tried": 22}, {"distance_Å": 2.4, "screening": 0.000109, "electrons": "28 σ, 27 π, 7 δ", "spin": 4, "S²": 6.0, "highest_filled_level_eV": -4.17, "dipole_D": -2.46, "next_configuration_eV": 0.13, "starts_tried": 22}, {"distance_Å": 2.6, "screening": 5.6e-05, "electrons": "28 σ, 27 π, 7 δ", "spin": 4, "S²": 6.0, "highest_filled_level_eV": -4.22, "dipole_D": -1.98, "next_configuration_eV": 0.11, "starts_tried": 26}, {"distance_Å": 2.8, "screening": 2.84e-05, "electrons": "28 σ, 27 π, 7 δ", "spin": 4, "S²": 6.0, "highest_filled_level_eV": -4.2, "dipole_D": -1.52, "next_configuration_eV": 0.09, "starts_tried": 26}, {"distance_Å": 3.0, "screening": 1.32e-05, "electrons": "28 σ, 27 π, 7 δ", "spin": 4, "S²": 6.0, "highest_filled_level_eV": -4.21, "dipole_D": -1.13, "next_configuration_eV": 0.06, "starts_tried": 26}, {"distance_Å": 3.25, "screening": 3.23e-06, "electrons": "28 σ, 27 π, 7 δ", "spin": 4, "S²": 6.0, "highest_filled_level_eV": -4.23, "dipole_D": -0.74, "next_configuration_eV": 0.04, "starts_tried": 26}]}, "convergence_with_the_basis": [{"distance_Å": 0.4, "r²SCAN_eV": {"double_zeta": 2721.3, "triple_zeta": 2701.1, "quadruple_zeta": 2698.7}, "triple_over_quadruple_in_%": 0.1}, {"distance_Å": 0.8, "r²SCAN_eV": {"double_zeta": 307.4, "triple_zeta": 302.4, "quadruple_zeta": 301.6}, "triple_over_quadruple_in_%": 0.3}, {"distance_Å": 1.3, "r²SCAN_eV": {"double_zeta": 33.19, "triple_zeta": 31.71, "quadruple_zeta": 31.6}, "triple_over_quadruple_in_%": 0.3}, {"distance_Å": 1.8, "r²SCAN_eV": {"double_zeta": 4.3, "triple_zeta": 4.116, "quadruple_zeta": 4.087}, "triple_over_quadruple_in_%": 0.7}], "against_VASP": {"about": "How close VASP's PAW files can come. These are other runs than those above: r²SCAN without spin and with Fermi smearing of 0.3 eV, for the pair and its atoms, so that both codes treat spin and occupations alike. The values are free energies. VASP had its PBE-made files, a cubic box of 11 Å and the stated cutoff. Its error is against PySCF with all electrons, and includes those of its frozen cores, its overlapping spheres, its cutoff and its box, and that of PySCF's basis. The box's reached 3.5% in tests with Cs, at 3 eV. VASP's error is given as a percentage only where the all-electron repulsion is over 3 eV. A null is a run that didn't converge or finish, as VASP's may not where its spheres overlap far.", "values": [{"distance_Å": 0.9, "all_electrons_eV": 181.5, "VASP_eV": {"Ar and Ru at 400 eV": 119.2, "Ar and Ru_pv at 400 eV": 158.9, "Ar_GW and Ru_sv_GW at 900 eV": 179.9}, "error_in_%": {"Ar and Ru at 400 eV": -34.3, "Ar and Ru_pv at 400 eV": -12.5, "Ar_GW and Ru_sv_GW at 900 eV": -0.9}}, {"distance_Å": 1.0, "all_electrons_eV": 112.7, "VASP_eV": {"Ar and Ru at 400 eV": 86.86, "Ar and Ru_pv at 400 eV": 108.5, "Ar_GW and Ru_sv_GW at 900 eV": 114.0}, "error_in_%": {"Ar and Ru at 400 eV": -22.9, "Ar and Ru_pv at 400 eV": -3.7, "Ar_GW and Ru_sv_GW at 900 eV": 1.2}}, {"distance_Å": 1.1, "all_electrons_eV": 71.85, "VASP_eV": {"Ar and Ru at 400 eV": 64.89, "Ar and Ru_pv at 400 eV": 74.71, "Ar_GW and Ru_sv_GW at 900 eV": 73.81}, "error_in_%": {"Ar and Ru at 400 eV": -9.7, "Ar and Ru_pv at 400 eV": 4.0, "Ar_GW and Ru_sv_GW at 900 eV": 2.7}}, {"distance_Å": 1.2, "all_electrons_eV": 46.51, "VASP_eV": {"Ar and Ru at 400 eV": 47.66, "Ar and Ru_pv at 400 eV": 50.2, "Ar_GW and Ru_sv_GW at 900 eV": 48.14}, "error_in_%": {"Ar and Ru at 400 eV": 2.5, "Ar and Ru_pv at 400 eV": 7.9, "Ar_GW and Ru_sv_GW at 900 eV": 3.5}}, {"distance_Å": 1.3, "all_electrons_eV": 30.41, "VASP_eV": {"Ar and Ru at 400 eV": 32.8, "Ar and Ru_pv at 400 eV": 32.82, "Ar_GW and Ru_sv_GW at 900 eV": 31.4}, "error_in_%": {"Ar and Ru at 400 eV": 7.9, "Ar and Ru_pv at 400 eV": 7.9, "Ar_GW and Ru_sv_GW at 900 eV": 3.3}}, {"distance_Å": 1.4, "all_electrons_eV": 19.86, "VASP_eV": {"Ar and Ru at 400 eV": 21.4, "Ar and Ru_pv at 400 eV": 21.01, "Ar_GW and Ru_sv_GW at 900 eV": 20.36}, "error_in_%": {"Ar and Ru at 400 eV": 7.8, "Ar and Ru_pv at 400 eV": 5.8, "Ar_GW and Ru_sv_GW at 900 eV": 2.5}}, {"distance_Å": 1.5, "all_electrons_eV": 12.79, "VASP_eV": {"Ar and Ru at 400 eV": 13.53, "Ar and Ru_pv at 400 eV": 13.23, "Ar_GW and Ru_sv_GW at 900 eV": 13.02}, "error_in_%": {"Ar and Ru at 400 eV": 5.7, "Ar and Ru_pv at 400 eV": 3.4, "Ar_GW and Ru_sv_GW at 900 eV": 1.8}}, {"distance_Å": 1.6, "all_electrons_eV": 8.053, "VASP_eV": {"Ar and Ru at 400 eV": 8.381, "Ar and Ru_pv at 400 eV": 8.195, "Ar_GW and Ru_sv_GW at 900 eV": 8.144}, "error_in_%": {"Ar and Ru at 400 eV": 4.1, "Ar and Ru_pv at 400 eV": 1.8, "Ar_GW and Ru_sv_GW at 900 eV": 1.1}}, {"distance_Å": 1.8, "all_electrons_eV": 2.855, "VASP_eV": {"Ar and Ru at 400 eV": 2.976, "Ar and Ru_pv at 400 eV": 2.897, "Ar_GW and Ru_sv_GW at 900 eV": 2.857}}, {"distance_Å": 2.0, "all_electrons_eV": 0.764, "VASP_eV": {"Ar and Ru at 400 eV": 0.815, "Ar and Ru_pv at 400 eV": 0.793, "Ar_GW and Ru_sv_GW at 900 eV": 0.757}}, {"distance_Å": 2.2, "all_electrons_eV": 0.05, "VASP_eV": {"Ar and Ru at 400 eV": 0.069, "Ar and Ru_pv at 400 eV": 0.072, "Ar_GW and Ru_sv_GW at 900 eV": 0.046}}]}, "notes_on_the_results": {"doubts": ["At 2.2 Å a coupled-cluster amplitude is over 0.25, so one determinant describes the pair poorly, and MP2 and CCSD(T) are less sure there."]}, "run_times": ["a free atom's levels in PySCF, in r²SCAN and then Hartree–Fock, to choose its frozen core, 2 runs (1 atoms): 3 to 31 s each on 16 vCPUs (AMD EPYC).", "all-electron runs of a free atom in PySCF: a search of its configurations in r²SCAN, and then LDA, PBE0, ωB97M-V, Hartree–Fock, MP2 and CCSD(T), 2 runs (1 atoms): 6 to 129 s each on 16 vCPUs (AMD EPYC, Intel Xeon).", "all-electron runs of the pair at each distance in PySCF: a search of its configurations in r²SCAN, and then LDA, PBE0, ωB97M-V, Hartree–Fock, MP2 and CCSD(T) (2 atoms): 4,009 s on 32 vCPUs (AMD EPYC).", "a search of the pair's configurations, in all-electron Hartree–Fock in PySCF (2 atoms): 2,467 s on 16 vCPUs (Intel Xeon).", "all-electron runs of a free atom in PySCF, from each high-spin filling of its s and d orbitals: r²SCAN, LDA, PBE0, ωB97M-V, Hartree–Fock, MP2 and CCSD(T) (1 atoms): 512 s on 16 vCPUs (AMD EPYC).", "all-electron r²SCAN single points without spin in PySCF, of the pair and its atoms (2 atoms): 69 s on 16 vCPUs (AMD EPYC)."]}